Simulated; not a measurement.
{"formula": "Sr(N3)2", "space_group": "Fddd", "property": "the electronic and static permittivities, Born charges and optical vibrations at Γ", "method": {"name": "the dielectric response, starting from the crystal as relaxed in PBE+D3", "program": "our DFT code", "run_in": "PBE+D3", "as_run": ["Our DFT code calculated the response to a field and the vibrations at Γ by perturbation theory in PBE+D3, for the relaxed crystal."], "by_quantity": ["birefringence: PBE+D3, of the electrons alone, at long wavelengths; in size", "refractive index: PBE+D3, of the electrons alone, at long wavelengths"], "in_general": "Perturbation theory gives the electronic permittivity and, except in most magnets, the Born charges. Where it can't take the ground state's functional, another stands in. Harmonic vibrations give the ions' part. Against measurements, r²SCAN's electronic permittivity was typically 5% off (HSE06's 2%), at worst 31% high or 66% low, and the top frequency 3%. Across 120 crystals, r²SCAN's static permittivity was typically 4% off below 20, and 21% above. Our DFT code gives the electrons' response and force constants. A repeat uses VASP. Our own scripts take slopes where runs give only forces or Berry phases, impose symmetry and sum rules, find the modes, and apply Gonze and Lee's formulas."}, "notes": ["Our DFT code calculated the response to a field and the vibrations at Γ by perturbation theory in PBE+D3, for the relaxed crystal."], "structure": {"origin_choice": 2, "cell": {"a": 6.155, "b": 11.578, "c": 11.815}, "sites": [["Sr", "8a", 0.125, 0.125, 0.125], ["N", "16g", 0.125, 0.125, 0.4988], ["N", "32h", 0.023, 0.3104, 1]], "relaxed_in": "PBE+D3", "starting_structure": "a measured one from the Crystallography Open Database"}, "values": {"electronic_permittivity": 2.95, "static_permittivity": 6.6, "refractive_index": 1.717, "birefringence": 0.396, "lowest_optical_vibration_at_Γ_in_cm⁻¹": 59, "highest_vibration_at_Γ_without_the_longitudinal_shift_in_cm⁻¹": 2144, "highest_vibration_at_Γ_with_the_longitudinal_shift_in_cm⁻¹": 2206}, "notes_on_the_results": {"notes": ["Electronic permittivity ε∞, with the ions held: 3.60 along a, 3.00 along b and 2.25 along c, with a mean of 2.95. Well below the gap and above the vibrations, the mean gives a refractive index of 1.717, and the birefringence is 0.396.", "Born charges in e, as means over directions: Sr +2.80 (principal values +2.28, +2.83 and +3.29), N1 +1.16 (principal values −0.07, −0.01 and +3.56), N2 −1.28 (principal values −2.69, −0.75 and −0.40).", "Static permittivity, with the ions free and the cell held: 8.52 along a, 6.44 along b and 4.88 along c, with a mean of 6.61. Of the 3.66 that the ions add to the mean, 1.52 comes from the vibration at 171 cm⁻¹ (kinetic energy 52% N and 48% Sr), 0.82 from that at 151 cm⁻¹ (67% N and 33% Sr) and 0.76 from that at 137 cm⁻¹ (55% N and 45% Sr). The polar vibrations' mean frequency, weighted by what each adds and taken over inverse squares, is 163 cm⁻¹. That leaves out those under 137 cm⁻¹, which together add only 0.03.", "Optical vibrations at Γ, without the longitudinal shift, run from 59 to 2144 cm⁻¹, and number 39. The lowest one's kinetic energy is 100% N, and the highest one's 100% N. With the field that a long polar wave brings, the highest frequency in any direction is 2206 cm⁻¹."]}, "run_times": {"this_calculation": ["Our DFT code, PBE+D3 DFPT Γ-point phonons, permittivity and Born charges with their ground state (14 atoms, 45 k-points, 96-point k-mesh for the field's response in a reduced basis): 33 s on 16 vCPUs (AMD EPYC)."]}}